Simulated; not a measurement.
{"material": "amorphous SiO₂/largely crystalline HfO₂ with an oxide layer of Eu", "family": "dipole layers between amorphous silica and largely crystalline hafnia", "design": {"dopant": "Eu", "codopant": null, "share": 50}, "added_cations_1e14_per_cm2": {"Eu": 7.26}, "method": "Learned potentials made this structure. NEP89 quenched the two films, and PET-MAD relaxed them, and then, with every mass set to 25 u, melted the middle of the stack at 5000 K, held it at 3200 K for 4.5 ps, cooled it to 1400 K in 9 ps and then to 100 K, and relaxed it. r²SCAN in VASP at 420 eV (PAW, Γ point, dipole correction) then relaxed it for up to 12 steps, towards 0.12 eV/Å. Atoms tagged 0 stayed where the potentials put them, and those tagged 2 moved as one body. A threshold shift is the vacuum step of a blank, which is the same stack with a layer of HfO₂, less this stack's. The learned potential is poor for open 4f shells, so it melted Y in place of Eu, and only the DFT relaxation tells the two apart. There Eu is trivalent, with its 4f electrons held in the core, so their levels are left out of the gap. Our DFT code has no PAW file of Eu, Gd or Yb with 4f in the core, so VASP calculated these cells. The undoped ones are our DFT code's.", "check_against_measurements": "This method missed its check: for six elements, differences between mean shifts were 0.32 V off, where 0.25 was allowed and predicting no change gives 0.44. That supports a large change's direction, and not its size. The other quantities are unchecked. No measured shift was compared for Eu.", "limits": "There is no silicon channel, gate metal or fixed charge, and the layer was put at the interface by hand. The potentials have no explicit long-range electrostatics. PET-MAD's energies favour large dipoles more than r²SCAN's do, so it probably exaggerates differences between layers. The slab's free faces can set its gap. The melt's height is fixed by an assumed volume for each oxide, which the added thickness mostly repeats.", "note": "This is one small glass. Its step scatters from glass to glass by 0.6 to 1.2 V, depending on the layer, so only the mean of many is a prediction. A state's shares are of its weight inside VASP's PAW spheres, and another division would give other shares.", "zero_of_the_shifts": "The blank only adds HfO₂ to HfO₂, which should shift nothing, yet its vacuum step lies 0.26 ± 0.05 V from that of the stack with no layer, for an unknown cause. So the zero of these shifts is unsure by about that much, and those from the blank were mostly more negative than the measured ones.", "threshold_shift_of_all_cells_V": {"mean": -0.406, "standard_error": 0.071, "cells": 128, "mean_from_the_stack_with_no_layer": -0.141}, "r2SCAN": {"vacuum_step_hafnia_less_silica_eV": -1.462, "slab_gap_eV": 4.034, "highest_filled_state_shares": {"Si": 0.0, "O": 0.76, "Hf": 0.01, "Eu": 0.23}, "lowest_empty_state_shares": {"Si": 0.0, "O": 0.14, "Hf": 0.82, "Eu": 0.05}, "threshold_shift_V": 0.61, "largest_force_left_eV_per_angstrom": 0.182, "dopants": {"Eu": {"effective_coordination_number": 5.4, "oxygen_bond_angstrom": 2.325, "share_of_its_oxygens_on_Si": 0.64, "share_of_its_oxygens_on_Hf": 0.53}}, "Si_O_Si_bridges": 37, "oxygens_on_one_Si": 22, "O_O_bonds": 0}, "structure_from_the_learned_potentials": {"cell_angstrom": [10.5, 10.5, 29.0], "elements": "Si O Si O O O O O O Si O O O O Si Si O Si O Si O O O O Si O Si Si O O Si O O Si Si Si O O O Si O Si O O O Si Si Si Si O O O O O O O O O O O Si Si O O Si O O Si O O O O O O O Hf Hf O O Hf O O O Hf O O Hf O Hf O O Hf O Hf O O Hf Hf O O Hf O O Hf O O O O Hf Hf Hf O O O O O Hf O Hf O O O O O O O O Hf Hf O O O Hf Hf Hf O O O O O O Hf Hf O O O Eu O O Eu O Eu Eu Eu O O Eu Eu O O O O Eu O", "tags": "00010100001101010001111001111001111101100101001000011001000111011110001111212111112121212121211111221211212122221112212222211211122122121222122211111111111111111111", "positions_angstrom": [[9.522, 5.212, 6.3], [1.116, 10.161, 7.51], [8.882, 2.516, 6.293], [2.275, 2.42, 12.129], [2.77, 6.05, 5.468], [8.15, 2.865, 15.482], [8.828, 3.955, 5.516], [6.67, 3.954, 8.866], [2.35, 8.626, 5.585], [1.227, 9.735, 5.921], [8.755, 8.073, 16.215], [7.218, 9.685, 10.419], [7.623, 1.512, 6.026], [4.39, 8.473, 9.788], [9.323, 7.994, 6.24], [3.268, 4.545, 9.093], [2.025, 3.406, 5.205], [4.542, 7.228, 8.751], [2.175, 1.933, 7.256], [3.417, 9.726, 10.144], [8.679, 1.38, 10.246], [0.964, 1.462, 9.746], [0.398, 0.573, 12.318], [5.944, 7.46, 7.932], [6.15, 8.318, 6.552], [8.6, 8.584, 12.39], [7.536, 8.237, 11.168], [9.689, 7.8, 9.356], [3.111, 0.3, 8.992], [8.635, 5.38, 7.668], [1.447, 2.0, 5.798], [6.037, 1.938, 10.65], [8.05, 2.554, 12.598], [8.297, 8.575, 17.675], [8.786, 2.698, 11.166], [1.064, 1.712, 11.375], [1.71, 0.561, 5.078], [4.179, 3.206, 9.367], [4.535, 5.885, 14.623], [3.375, 7.465, 6.036], [9.518, 6.581, 5.457], [5.39, 1.058, 11.846], [7.717, 8.217, 6.132], [4.315, 5.792, 9.414], [3.365, 7.484, 7.661], [2.111, 4.739, 6.181], [1.997, 6.671, 13.778], [8.258, 4.146, 8.643], [6.875, 0.624, 7.192], [3.033, 4.495, 7.477], [9.944, 7.774, 7.746], [6.316, 0.155, 12.861], [10.378, 2.894, 11.579], [5.924, 9.937, 6.644], [8.842, 2.826, 7.891], [9.741, 9.44, 9.804], [4.935, 7.755, 5.581], [0.576, 4.932, 6.68], [10.242, 9.147, 5.551], [0.22, 7.091, 10.357], [8.416, 10.419, 9.626], [5.686, 2.698, 9.244], [5.98, 1.523, 8.185], [8.214, 7.359, 9.937], [6.004, 6.36, 15.216], [8.754, 4.076, 10.222], [6.218, 7.585, 11.759], [1.67, 0.915, 8.408], [10.326, 1.927, 5.921], [8.086, 10.448, 8.037], [1.958, 4.606, 9.982], [1.78, 6.283, 15.352], [7.579, 10.055, 17.634], [7.028, 7.802, 18.413], [1.551, 4.759, 23.918], [0.276, 7.865, 19.767], [8.556, 6.204, 22.388], [8.306, 0.927, 20.222], [4.525, 9.197, 19.534], [6.737, 3.984, 16.72], [9.407, 0.425, 14.998], [1.44, 0.988, 20.318], [6.799, 2.369, 21.912], [9.909, 4.876, 18.654], [1.544, 2.316, 23.855], [8.625, 6.135, 20.198], [3.3, 3.612, 23.494], [2.419, 5.303, 12.961], [6.801, 3.618, 23.498], [0.003, 4.229, 16.787], [5.054, 10.01, 23.914], [3.165, 0.287, 19.517], [10.298, 7.611, 21.897], [3.419, 7.477, 19.741], [10.177, 4.469, 13.719], [1.671, 6.444, 20.32], [10.199, 1.909, 19.74], [1.542, 2.733, 17.135], [6.804, 10.338, 22.101], [8.557, 10.016, 23.912], [6.874, 5.996, 19.249], [3.304, 5.082, 22.102], [5.612, 5.886, 16.81], [6.865, 2.538, 19.75], [10.301, 10.338, 22.091], [5.121, 6.419, 20.232], [3.299, 2.361, 21.906], [8.737, 3.414, 19.725], [5.054, 0.953, 22.392], [10.304, 8.865, 23.48], [1.552, 0.95, 22.38], [10.293, 2.365, 21.9], [3.031, 4.023, 16.939], [7.076, 2.191, 17.763], [2.747, 1.245, 17.914], [8.552, 2.323, 23.864], [5.054, 6.201, 22.391], [0.831, 3.447, 19.089], [3.305, 8.864, 23.484], [6.814, 7.617, 21.906], [3.308, 7.61, 21.902], [3.306, 10.334, 22.094], [5.048, 4.762, 23.922], [3.248, 7.078, 17.863], [5.272, 1.084, 20.128], [1.554, 7.568, 23.85], [6.062, 4.161, 18.891], [6.642, 2.074, 14.169], [8.452, 1.12, 16.654], [8.564, 7.573, 23.863], [6.803, 5.089, 22.109], [8.139, 5.209, 17.658], [8.552, 0.957, 22.386], [1.553, 6.196, 22.384], [3.447, 5.825, 16.45], [5.047, 2.319, 23.868], [0.081, 6.673, 18.228], [5.059, 7.569, 23.861], [8.553, 4.767, 23.919], [10.303, 5.083, 22.098], [1.929, 9.02, 19.563], [6.809, 8.866, 23.49], [10.299, 3.613, 23.49], [1.555, 10.01, 23.905], [2.115, 9.214, 10.852], [9.268, 8.885, 18.956], [7.936, 9.328, 14.429], [4.913, 2.192, 12.931], [6.146, 7.921, 14.731], [6.652, 9.673, 19.781], [7.349, 5.471, 15.048], [0.392, 8.857, 11.948], [4.842, 8.582, 12.96], [0.63, 5.167, 11.605], [1.632, 2.456, 15.11], [4.292, 10.449, 11.383], [10.211, 2.32, 13.99], [9.748, 5.708, 15.356], [5.459, 3.228, 15.298], [0.486, 7.021, 13.22], [10.155, 1.474, 17.741], [2.879, 7.988, 13.495], [3.261, 3.385, 13.846], [6.824, 0.533, 15.329]]}, "structure_after_r2SCAN": {"cell_angstrom": [10.5, 10.5, 29.0], "elements": "Si O Si O O O O O O Si O O O O Si Si O Si O Si O O O O Si O Si Si O O Si O O Si Si Si O O O Si O Si O O O Si Si Si Si O O O O O O O O O O O Si Si O O Si O O Si O O O O O O O Hf Hf O O Hf O O O Hf O O Hf O Hf O O Hf O Hf O O Hf Hf O O Hf O O Hf O O O O Hf Hf Hf O O O O O Hf O Hf O O O O O O O O Hf Hf O O O Hf Hf Hf O O O O O O Hf Hf O O O Eu O O Eu O Eu Eu Eu O O Eu Eu O O O O Eu O", "tags": "00010100001101010001111001111001111101100101001000011001000111011110001111212111112121212121211111221211212122221112212222211211122122121222122211111111111111111111", "positions_angstrom": [[9.522, 5.212, 6.3], [1.116, 10.161, 7.51], [8.882, 2.516, 6.293], [2.309, 2.6, 12.107], [2.77, 6.05, 5.468], [8.335, 3.067, 15.392], [8.828, 3.955, 5.516], [6.67, 3.954, 8.866], [2.35, 8.626, 5.585], [1.227, 9.735, 5.921], [9.056, 8.198, 16.074], [7.223, 9.68, 10.398], [7.623, 1.512, 6.026], [4.44, 8.495, 9.778], [9.323, 7.994, 6.24], [3.284, 4.535, 9.079], [2.025, 3.406, 5.205], [4.542, 7.228, 8.751], [2.175, 1.933, 7.256], [3.476, 9.777, 10.072], [8.689, 1.389, 10.24], [1.002, 1.492, 9.738], [0.557, 0.667, 12.323], [5.944, 7.46, 7.932], [6.15, 8.318, 6.552], [8.676, 8.636, 12.324], [7.59, 8.24, 11.147], [9.738, 7.852, 9.355], [3.18, 0.361, 8.921], [8.635, 5.38, 7.668], [1.447, 2.0, 5.798], [6.063, 1.953, 10.65], [8.094, 2.632, 12.55], [8.631, 8.73, 17.525], [8.83, 2.722, 11.124], [1.157, 1.806, 11.337], [1.71, 0.561, 5.078], [4.192, 3.207, 9.371], [4.72, 6.254, 14.448], [3.375, 7.465, 6.036], [9.518, 6.581, 5.457], [5.427, 1.074, 11.851], [7.717, 8.217, 6.132], [4.304, 5.799, 9.421], [3.365, 7.484, 7.661], [2.111, 4.739, 6.181], [2.029, 6.845, 13.709], [8.258, 4.146, 8.643], [6.875, 0.624, 7.192], [3.033, 4.495, 7.477], [9.944, 7.774, 7.746], [6.366, 0.174, 12.84], [10.413, 2.916, 11.51], [5.924, 9.937, 6.644], [8.842, 2.826, 7.891], [9.764, 9.487, 9.779], [4.935, 7.755, 5.581], [0.576, 4.932, 6.68], [10.242, 9.147, 5.551], [0.288, 7.158, 10.341], [8.424, 10.429, 9.619], [5.693, 2.695, 9.242], [5.98, 1.523, 8.185], [8.271, 7.372, 9.919], [6.211, 6.571, 15.111], [8.774, 4.102, 10.204], [6.299, 7.55, 11.763], [1.67, 0.915, 8.408], [10.326, 1.927, 5.921], [8.086, 10.448, 8.037], [1.954, 4.566, 9.924], [2.024, 6.486, 15.287], [7.917, 10.213, 17.457], [7.362, 7.956, 18.252], [1.928, 5.056, 23.743], [0.636, 8.088, 19.587], [8.933, 6.501, 22.213], [8.678, 1.183, 20.07], [4.857, 9.46, 19.34], [6.974, 4.184, 16.613], [9.614, 0.56, 14.98], [1.8, 1.27, 20.159], [7.176, 2.665, 21.737], [10.223, 5.079, 18.459], [1.921, 2.612, 23.68], [8.994, 6.389, 20.046], [3.676, 3.908, 23.32], [2.502, 5.531, 12.856], [7.178, 3.915, 23.324], [0.262, 4.385, 16.642], [5.431, 10.306, 23.74], [3.502, 0.533, 19.365], [10.674, 7.908, 21.722], [3.776, 7.759, 19.587], [10.297, 4.563, 13.599], [2.043, 6.723, 20.165], [10.541, 2.16, 19.594], [1.826, 2.93, 17.022], [7.181, 10.635, 21.926], [8.934, 10.313, 23.738], [7.233, 6.197, 19.149], [3.681, 5.379, 21.928], [5.82, 6.035, 16.664], [7.194, 2.76, 19.606], [10.677, 10.634, 21.916], [5.481, 6.713, 20.078], [3.676, 2.658, 21.732], [9.061, 3.648, 19.534], [5.431, 1.25, 22.218], [10.681, 9.162, 23.306], [1.928, 1.246, 22.205], [10.669, 2.662, 21.726], [3.259, 4.25, 16.705], [7.287, 2.383, 17.646], [3.071, 1.479, 17.771], [8.929, 2.62, 23.689], [5.431, 6.497, 22.216], [1.155, 3.69, 18.94], [3.682, 9.16, 23.31], [7.191, 7.913, 21.731], [3.684, 7.906, 21.727], [3.683, 10.631, 21.919], [5.425, 5.058, 23.748], [3.558, 7.313, 17.735], [5.614, 1.343, 20.009], [1.93, 7.865, 23.675], [6.386, 4.389, 18.805], [6.763, 2.264, 14.103], [8.692, 1.344, 16.564], [8.94, 7.869, 23.688], [7.18, 5.386, 21.934], [8.407, 5.422, 17.5], [8.928, 1.254, 22.211], [1.93, 6.492, 22.209], [3.691, 6.069, 16.324], [5.424, 2.615, 23.693], [0.431, 6.866, 18.078], [5.436, 7.866, 23.686], [8.93, 5.063, 23.744], [10.679, 5.38, 21.924], [2.261, 9.278, 19.392], [7.186, 9.163, 23.316], [10.676, 3.909, 23.316], [1.932, 10.306, 23.73], [2.102, 9.286, 10.622], [9.583, 9.066, 18.816], [8.087, 9.513, 14.351], [4.994, 2.232, 12.938], [6.33, 8.156, 14.767], [7.025, 9.848, 19.663], [7.524, 5.668, 14.885], [0.546, 8.945, 11.979], [4.891, 8.573, 12.973], [0.634, 5.227, 11.531], [1.876, 2.571, 15.053], [4.298, 10.5, 11.36], [10.451, 2.42, 13.948], [9.885, 5.93, 15.227], [5.666, 3.509, 15.195], [0.446, 7.107, 13.349], [10.432, 1.71, 17.614], [2.73, 8.234, 13.276], [3.421, 3.614, 13.802], [7.023, 0.785, 15.281]]}, "run_times": ["melt and quench of 2 cells with the learned potential PET-MAD, 64 runs (164 atoms): 2,331 to 5,099 s each on 4 vCPUs (AMD EPYC, Intel Xeon).", "r²SCAN relaxation in VASP, 128 runs (164 atoms): 930 to 4,250 s each on 16 vCPUs (AMD EPYC, Intel Xeon).", "HSE06 single point in VASP, 4 runs (164 atoms): 1,273 to 1,551 s each on 16 vCPUs (AMD EPYC)."]}